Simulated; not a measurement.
{"step": "CH3C(C)CH2* → CH3C(C)CH* + H*", "face": "RuAl(110)", "about": "Part of a network of reactions for the thermal atomic layer deposition of RuAl on itself. The slab was cut from the crystal at rev-vdW-DF2's lattice (a = 2.993 Å), and is 6.3 Å thick, with its lowest 50% of atoms held and Al and Ru outermost. In rev-vdW-DF2 its surface energy is 42% above that of the lowest face that was tried, (100), at chemical potentials midway between those of the film's equilibria with its two neighbouring solids. In rev-vdW-DF2's tests of this slab with Cl, CO and an adatom, a finer k-mesh than the energies' moved an energy of adsorption by up to 0.007 eV (0.4%), a wider cell (where the site was the same) by 0.01 eV (0.6%), and more held layers by 0.05 eV (2.7%), where the percentages are of those energies' mean size. The clean slab has no moment in rev-vdW-DF2, but r²SCAN+rVV10 has a magnetic state that is 1 meV an atom lower, which isn't used.", "method": "Plane-wave PAW DFT in our DFT code. rev-vdW-DF2 made the structures and vibrations, from starts that learned potentials proposed, and r²SCAN+rVV10, optB88-vdW and RPBE are single points on those structures. optB88-vdW is close kin to rev-vdW-DF2, so their agreement shows little, and RPBE has no dispersion, so it binds large fragments too weakly. A star marks what is adsorbed. Each fragment is alone in its cell on a clean face, where a film that grows is crowded and rough. Energies are electronic, with no zero-point energy unless they say so. The slab is Al32Ru32, with its lowest 32 atoms held, in a cell of 1.01 nm² by 22.5 Å, with a dipole correction. Its k-mesh is 2×2 shifted for structures and 3×3 for energies, which are extrapolated from a Gaussian smearing of 0.2 eV. Each energy had a search for lower electronic states. rev-vdW-DF2's also tested for a magnet, and the other methods have spin only where it found one. Wavenumbers are with the slab held still, so by the reduced mass the stretch of a bond to one of its atoms is too low, by up to about half where that atom is much the lighter. Reactants and products are each at their lowest found, and apart, from runs that aren't among those timed here. Atoms count as bonded within 1.22 times the sum of their covalent radii plus 0.1 Å, and hollows of different stacking aren't told apart.", "search": "The learned potential PET-MAD began 18 scans and 40 guesses with the bonds half made, and refined the lowest, which it also tried at 24 other places. Another learned potential climbed from 32 copies of the lowest tops. DFT tried 4 of the lowest paths, and a lower one may exist. Moves between sites and conformers are taken to be faster than the step. One calculator jumped between all these structures, which is the likely cause of any warning on its trajectory's energy.", "known_errors": ["Against 15 barriers of small molecules on Ru, Rh, Ir and NiAl, derived from measurements (three are those of functionals that match molecular beams, one of them RPBE), the mean absolute error was 0.41 eV (46% of the mean size) in rev-vdW-DF2, 0.50 (55%) in r²SCAN+rVV10, 0.35 (39%) in optB88-vdW and 0.16 (18%) in RPBE. On average rev-vdW-DF2 put the 7 from the gas 0.56 eV (77%) too low, the 5 splittings on the surface 0.29 eV (31%) too low and the 3 recombinations 0.28 eV (22%) too high. In rev-vdW-DF2, 29 differences between them of over 0.2 eV (0.87 on average) were 58% off, and 86% had the right sign. So rev-vdW-DF2 missed our pass mark (0.2 eV and 25%, with differences under 50% off and 85% right in sign). RPBE met it. Trends between faces are barely tested. No measured case had a halogen, a precursor or a large ligand, or was on Mo or a silicide.", "A random 162 steps were searched again on PET-MAD alone, about three times as hard and from another seed. In rev-vdW-DF2 its top was over 0.1 eV lower (about 14% of a typical barrier) in 24, and that much higher in 11. Only 10 of the lower ones were converged saddles that lead to the products, and those were at most 0.5 eV lower.", "As a test of the program alone, VASP made r²SCAN+rVV10 single points on the same structures for 1099 steps of smaller fragments without spin. Its barriers differed from our DFT code's by a mean 0.004 eV (0.6% of their mean size), and by at most 0.03."], "outcome": "The top is a saddle that was converged on DFT's forces, with a negative curvature along its mode. DFT relaxations from its two sides gave the structures before and after it. Those could stop at 0.05 eV/Å, so either may be a shelf and no true minimum.", "top_above_the_reactants_eV": {"rev-vdW-DF2": 0.58, "r²SCAN+rVV10": 0.54, "optB88-vdW": 0.65, "RPBE": 0.68, "range": "0.14 eV, 23% of their mean size (0.11 eV without RPBE)"}, "reaction_energy_eV": {"rev-vdW-DF2": -0.04, "r²SCAN+rVV10": -0.19, "optB88-vdW": 0.03, "RPBE": 0.07, "range": "0.26 eV, of values near zero (0.22 eV without RPBE)", "signs": "differ, but only by RPBE's"}, "rates": {"about": "By transition-state theory, at kT/h over the highest in free energy of the top and the two sides, with no tunnelling, diffusion or count of equivalent paths. Where two fragments meet, a constant is per site, and is to be multiplied by both coverages. The adsorbate's atoms vibrate harmonically on a rigid slab, with imaginary modes and those under 50 cm⁻¹ raised to that, which understates the entropy of what is loosely bound.", "°C": [200, 300, 400], "forward": {"rev-vdW-DF2_zero_point_change_to_the_top_eV": -0.15, "rev-vdW-DF2_prefactor_over_the_top_at_300_°C_per_s": "2.2e+12", "log10_rate_constant_per_s": {"rev-vdW-DF2": [7.7, 8.6, 9.2], "r²SCAN+rVV10": [8.2, 9.0, 9.5], "optB88-vdW": [6.9, 7.9, 8.6], "RPBE": [6.7, 7.7, 8.4], "range": [1.5, 1.3, 1.1], "range_without_RPBE": [1.3, 1.1, 0.9]}}, "backward": {"rev-vdW-DF2_zero_point_change_to_the_top_eV": 0.0, "rev-vdW-DF2_prefactor_over_the_top_at_300_°C_per_s": "7.2e+12", "log10_rate_constant_per_s": {"rev-vdW-DF2": [6.2, 7.4, 8.2], "r²SCAN+rVV10": [5.1, 6.5, 7.5], "optB88-vdW": [6.2, 7.4, 8.2], "RPBE": [6.4, 7.5, 8.3], "range": [1.3, 1.0, 0.8], "range_without_RPBE": [1.1, 0.9, 0.7]}}}, "in_rev-vdW-DF2": {"apart": {"CH3C(C)CH2*": "C to 1 Al and 2 Ru; C to 1 Ru (×2)", "CH3C(C)CH*": "C to 2 Al and 2 Ru; C to 1 Ru; C to 2 Ru", "H*": "H to 2 Ru"}, "along_the_path": {"before": {"eV_against_the_top_on_the_structures_mesh": -0.26, "parting_C3–H5_Å": 1.14, "bonded": "C to 2 Al and 2 Ru; C to 1 Ru; C to 2 Ru"}, "top": {"eV_against_the_top_on_the_structures_mesh": 0.0, "parting_C3–H5_Å": 1.56, "bonded": "C to 2 Al and 2 Ru; C to 1 Ru; C to 2 Ru; H to 1 Ru"}, "after": {"eV_against_the_top_on_the_structures_mesh": -0.66, "parting_C3–H5_Å": 3.02, "bonded": "C to 2 Al and 2 Ru; C to 1 Ru; C to 2 Ru; H to 2 Ru"}}, "at_the_top": {"bonds_to_the_slab_Å": {"C1–Ru(s)": [2.05, 2.23], "C1–Al(s)": [2.05, 2.12], "C2–Ru(s)": [2.22], "C3–Ru(s)": [2.13, 2.19], "H5–Ru(s)": [1.69]}, "own_bonds_Å": {"C1–C2": 1.44, "C2–C3": 1.45, "C3–H4": 1.1, "C2–C6": 1.51, "C6–H7": 1.1, "C6–H8": 1.1, "C6–H9": 1.1}, "bader_charge_e": -1.41, "bader_charges_e": {"C1": -1.12, "C2": -0.04, "C3": -0.3, "H4": 0.04, "H5": -0.06, "C6": 0.04, "H7": 0.01, "H8": 0.02, "H9": 0.02}, "work_function_eV": {"clean": 4.91, "with_it": 4.45}, "d_band_centre_of_the_bonded_atoms_when_clean_eV": -0.83, "largest_move_of_a_slab_atom_Å": 0.32, "wavenumbers_cm-1": "826i 113 153 172 266 295 339 380 437 527 577 633 864 918 974 1005 1120 1214 1288 1350 1422 1426 1745 2931 2989 2996 3025", "structure_Å": "C1 0.00 0.00 1.06; C2 0.64 -0.84 2.04; C3 0.81 -2.25 1.74; H4 1.40 -2.78 2.51; H5 -0.50 -3.10 1.69; C6 1.21 -0.26 3.32; H7 2.08 -0.83 3.66; H8 0.44 -0.29 4.11; H9 1.50 0.79 3.18; Al(s) -0.98 -1.30 -0.19; Al(s) 1.13 1.44 -0.01; Ru(s) -1.41 1.17 0.14; Ru(s) 1.69 -1.09 0.11; Ru(s) 0.13 -3.53 0.18"}}, "run_times": ["a search for a fragment's poses with the learned potential PET-MAD (73 atoms): 348 s on 16 vCPUs (Intel Xeon).", "a search for a step's saddles with the learned potential PET-MAD (73 atoms): 282 s on 16 vCPUs (AMD EPYC).", "rev-vdW-DF2 search for a saddle and its ends in our DFT code, with the learned potential PET-MAD choosing the steps, 2 runs (73 atoms): 213 to 612 s each on 16 vCPUs (AMD EPYC, Intel Xeon).", "rev-vdW-DF2 relaxation of a slab in our DFT code (64 atoms): 22 s on 16 vCPUs (AMD EPYC).", "rev-vdW-DF2 single point on a slab in our DFT code, with a search for lower electronic states, 3 runs (64 to 73 atoms): 40 to 566 s each on 16 vCPUs (Intel Xeon).", "r²SCAN+rVV10 single point on a slab in our DFT code, with a search for lower electronic states, 2 runs (64 to 73 atoms): 60 to 113 s each on 16 vCPUs (AMD EPYC).", "optB88-vdW single point on a slab in our DFT code, with a search for lower electronic states, 2 runs (64 to 73 atoms): 61 to 70 s each on 16 vCPUs (Intel Xeon).", "RPBE single point on a slab in our DFT code, with a search for lower electronic states, 2 runs (64 to 73 atoms): 22 to 45 s each on 16 vCPUs (AMD EPYC, Intel Xeon).", "searches for saddles and their ends with a learned potential, and not DFT (73 atoms): 25 s on one shared H100.", "rev-vdW-DF2 force constants of an adsorbate by finite differences in our DFT code, 2 runs (73 atoms): 212 to 295 s each on 16 vCPUs (AMD EPYC)."]}